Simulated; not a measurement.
{"formula": "Ag5SbSe4", "space_group": "Cmc2_1", "property": "band gap", "method": {"name": "HSE06, without phonons or spin–orbit coupling, but for the values that name the coupling", "program": "dft", "known_error": "In our tests on 80 compounds of Cu or Ag, HSE06 missed the measured gap by 0.35 eV on average, and was usually too narrow."}, "notes": ["The change that spin–orbit coupling makes to the gap is from HSE06 made self-consistent with it."], "values": {"band_gap_eV": 0.86, "gap_type": "direct", "valence_top_at": "Γ", "conduction_bottom_at": "Γ", "least_direct_gap_eV": 0.86, "band_gap_with_spin_orbit_eV": 0.85, "least_direct_gap_with_spin_orbit_eV": 0.85}, "structure": {"cell": {"a": 8.112, "b": 12.874, "c": 9.038}, "sites": [["Ag", "4a", 0, 0.1433, 0], ["Ag", "8b", 0.1787, 0.3853, 0.1706], ["Ag", "8b", 0.1856, 0.0508, 0.3686], ["Sb", "4a", 0, 0.3167, 0.5701], ["Se", "4a", 0, 0.0262, 0.6537], ["Se", "4a", 0, 0.4909, 0.9751], ["Se", "8b", 0.236, 0.2599, 0.3955]], "relaxed_in": "r²SCAN", "starting_structure": "a calculated one from the Open Quantum Materials Database"}, "ground_state": {"method": "r²SCAN", "program": "dft", "energy_above_hull_meV_per_atom": 0, "band_gap_eV": 0.46, "band_gap_with_spin_orbit_eV": 0.45, "magnetic_order": "none"}, "run_times": {"this_property": ["HSE06 single point with band energies (20 atoms, 45 k-points, bands at 4 k-points): 58 s on 32 vCPUs (AMD EPYC).", "HSE06 single point (20 atoms, 45 k-points): 62 s on 32 vCPUs (AMD EPYC).", "HSE06 single point (20 atoms, 8 k-points): 28 s on 16 vCPUs (AMD EPYC).", "HSE06+SOC single point (20 atoms, 8 k-points): 1.9 min on 32 vCPUs (AMD EPYC).", "Together these used 2.2 vCPU-hours."]}}